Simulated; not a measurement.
{"molecule": "Ga(OEt)", "what": "The cross section and rate for the ionisation of ethoxogallium by electrons, with its polarisability, in the gas", "formula": "C2H5GaO", "ligands": {"OEt": "ethoxo"}, "about": "Each species is calculated as one molecule in vacuum, in its lowest form found. Molecules are chosen to fill series, and some have never been made.", "series": ["The ions of M(OEt), in the gas", "The ions of GaX, in the gas", "The ions of GaHₙ(OEt), in the gas", "The ions of GaMeₙ(OEt), in the gas", "The ions of GaClₙ(OEt), in the gas", "The ions of Ga(OEt)ₙ, in the gas"], "method": {"structure": "The lowest form found of the neutral, a singlet, from starts that the learned potential OrbMol-v2 proposed. It was relaxed in ωB97X-D3(BJ), in PySCF.", "cross_section": "The binary-encounter-Bethe (BEB) model of Kim and Rudd (Phys. Rev. A 50, 3954), a formula with no fitted constant, on the binding and kinetic energies of Hartree–Fock orbitals from PySCF 2.15.1. Those are in def2-TZVP. The level with the largest share (85%) of the orbital that ωB97X-D3(BJ)'s ion lacks is moved to ωB97M-V's vertical ionisation energy, as is any that lies above that, and the others keep Hartree–Fock's energies, which are often too deep. The rates depend strongly on those levels, so they're rougher than the peak. It's the total over all the ions that a collision gives, but leaves out excitation followed by autoionisation. Orbitals of like energies are listed together. Atoms beyond Ne have that basis uncontracted, and SBKJC core potentials, after Huo and Kim (Chem. Phys. Lett. 319, 576). Ionisation from those cores is left out.", "on_G₀W₀'s_levels": "The same sum, on ωB97X-D3(BJ)'s orbitals in that basis, with their binding energies from PySCF's G₀W₀ (density-fitted, by analytic continuation), and with no level moved. Each estimates a band of the photoelectron spectrum, without spin–orbit coupling, though beyond about 20 eV a real band often breaks up into satellites. Levels that DFT puts deeper than 40 eV only keep DFT's energies, and are marked so. A level's make-up is Löwdin's, in the free atoms' orbitals.", "dipole_and_polarisability": "ωB97M-V without its VV10 term, in PySCF, with all electrons in x2c-TZVPPall and diffuse functions. The polarisability is the electronic part alone, from the dipole in small static fields."}, "checks_against_measurements": ["On 13 measured peak cross sections of main-group molecules (etchants, CO2 and halides of Si, Ga, Ge and Sn), BEB on Hartree–Fock's levels is off by a mean of 1.54 Å² (20.6%), and it misses the limits that were set beforehand (20% in values, 50% in their differences, and 85% of those with the right sign). Its mean signed error is -9.8%, and its largest is 3.71 Å². Its differences between related molecules are 38% off, and 10 of the 11 that are clearly not zero have the right sign. On those 13, BEB on G₀W₀'s levels is off by 22.7%, and misses the limits too. On 7 more (alcohols, oxides of nitrogen and C2H2), which are too few to judge, the two are off by 12.5% and 20.6%, or 16.1% and 19.5% with a rough value for SiMe4.", "The rates, and the cross sections away from the peak, aren't checked.", "On 240 measured photoelectron bands up to 20 eV, of 50 small closed-shell molecules with no metal (matched in order), G₀W₀ is off by a mean of 0.24 eV (1.6%) and at most 1.0 eV, which passes the limit of 3% that was set beforehand. On 58 measured first bands of closed shells, many with heavy atoms, G₀W₀ is off by a mean of 0.15 eV (1.3%) and at most 0.5 eV, which passes the limit of 3% that was set beforehand. Radicals' aren't checked.", "On 16 measured polarisabilities (of hydrides, halides, three metallocenes and OsO4), ωB97M-V is off by a mean of 0.31 Å³ (3.6%), which passes the limit of 6% that was set beforehand, as do its trends. It had no case like this one, so this counts as unchecked."], "vertical_ionisation_energy_eV": {"ωB97M-V": 9.21, "PBE0-D3(BJ)": 9.0, "r²SCAN-D4": 8.96, "B2GP-PLYP-D3(BJ)": 9.24, "CCSD(T)": 9.31}, "Hartree–Fock_orbitals_[binding_eV,kinetic_eV,electrons]": [[9.2, 27.6, 2, "moved to the ionisation energy"], [11.3, 50.0, 2], [11.8, 50.4, 2], [14.2, 32.6, 4], [16.0, 40.5, 2], [17.0, 43.2, 2], [17.2, 28.4, 2], [22.5, 42.3, 2], [27.1, 44.7, 2], [31.4, 347.9, 10], [35.5, 81.8, 2], [122.6, 166.7, 6], [178.6, 88.6, 2], [305.8, 436.0, 4], [558.1, 794.4, 2]], "BEB_cross_section_Å²": {"10 eV": 0.139, "12 eV": 0.563, "15 eV": 1.55, "20 eV": 3.6, "30 eV": 6.6, "50 eV": 9.24, "70 eV": 9.9, "100 eV": 9.78, "200 eV": 8.04, "500 eV": 4.97, "1000 eV": 3.11}, "its_peak": {"eV": 78, "Å²": 9.95}, "BEB_rate_coefficient_for_Maxwellian_electrons_m³_per_s": {"kT = 2 eV": {"value": 3e-16, "with_the_methods'_highest_and_lowest_ionisation_energies": [2.8e-16, 3.3e-16]}, "kT = 3 eV": {"value": 2.2e-15, "with_the_methods'_highest_and_lowest_ionisation_energies": [2.1e-15, 2.4e-15]}, "kT = 5 eV": {"value": 1.3e-14, "with_the_methods'_highest_and_lowest_ionisation_energies": [1.3e-14, 1.4e-14]}, "kT = 10 eV": {"value": 6.8e-14, "with_the_methods'_highest_and_lowest_ionisation_energies": [6.7e-14, 6.9e-14]}}, "on_G₀W₀'s_levels": {"G₀W₀_levels_[binding_eV,kinetic_eV,electrons,make-up]": [[9.2, 40.0, 2, "45% Ga 4s, 30% O 2p"], [10.1, 53.4, 2, "66% O 2p"], [10.8, 48.1, 2, "45% O 2p, 23% Ga 4s"], [13.4, 32.4, 4, "50% C 2p, 35% H 1s"], [14.7, 38.1, 2, "53% C 2p, 23% O 2p"], [15.7, 45.8, 2, "38% O 2p, 32% C 2p"], [16.0, 27.9, 2, "60% C 2p, 25% H 1s"], [20.2, 48.5, 2, "29% C 2s, 29% H 1s"], [23.8, 83.4, 2, "42% C 2s, 24% H 1s"], [25.9, 297.4, 2, "82% Ga 3d"], [26.0, 353.5, 8, "100% Ga 3d"], [29.9, 73.8, 2, "62% O 2s"], [104.6, 165.6, 6, "100% Ga 3p", "DFT's"], [155.5, 87.9, 2, "100% Ga 3s", "DFT's"], [279.9, 435.5, 4, "99% C 1s", "DFT's"], [521.9, 793.8, 2, "100% O 1s", "DFT's"]], "BEB_cross_section_Å²": {"10 eV": 0.104, "12 eV": 0.677, "15 eV": 1.81, "20 eV": 4.15, "30 eV": 7.45, "50 eV": 10.3, "70 eV": 11.0, "100 eV": 10.8, "200 eV": 8.92, "500 eV": 5.53, "1000 eV": 3.47}, "its_peak": {"eV": 78, "Å²": 11.0}, "BEB_rate_coefficient_for_Maxwellian_electrons_m³_per_s": {"kT = 2 eV": 3.3e-16, "kT = 3 eV": 2.5e-15, "kT = 5 eV": 1.5e-14, "kT = 10 eV": 7.7e-14}, "agreement": "Its first level, at 9.24 eV, is within 1% of ωB97M-V's vertical ionisation energy. Its peak is 11% above that on Hartree–Fock's levels, and its rate at kT = 3 eV is 15% above theirs."}, "in_ωB97M-V": {"dipole_moment_D": 1.01, "mean_polarisability_Å³": 9.5}, "atoms_in_ωB97X-D3(BJ)_Å": "Ga 0.000 0.000 0.000; C 3.188 1.258 -0.022; C 2.053 2.200 -0.399; O 0.799 1.574 -0.345; H 3.217 0.402 -0.704; H 3.052 0.884 0.997; H 4.155 1.767 -0.072; H 2.217 2.586 -1.413; H 2.052 3.064 0.277", "run_times": ["ωB97X-D3(BJ) relaxations of a neutral species, with its vibrations, and its single points in four functionals and with spin–orbit coupling, and its ions at that structure, its Hartree–Fock orbitals and its dipole in small fields, in PySCF (9 atoms): 380 s on 4 vCPUs (AMD EPYC).", "ωB97X-D3(BJ) single points of a neutral and its cation, with the neutral's Hartree–Fock orbitals and G0W0 levels, in PySCF (9 atoms): 77 s on 4 vCPUs (AMD EPYC)."]}